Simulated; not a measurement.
{"formula": "BaNiO2", "space_group": "Cmcm", "property": "surface energy and band edges", "of": {"face": "(1 1 1)", "terminations": ["half a plane of Ba, with O at 0.15 Å beneath it as cut", "half a plane of Ba, with O at 1.00 Å beneath it as cut"]}, "method": {"name": "r²SCAN+U (U = 2.4 eV on Ni) on a slab, with HSE06 for the band edges that are marked so", "program": "dft", "known_error": "In our tests on ten faces, ionisation energies were on average 0.4 eV off in HSE06 and 0.8 in r²SCAN, and up to 1.1 and 1.7 too low (MgO), and seven faces' affinities 0.3 and 0.4 eV off on average, and up to 0.9 and 1.2; the surface energy is untested. No slab in those tests had a U."}, "notes": ["The slab has no spin, so any moment that Ni would take up at the face is left out.", "The band edges are the crystal's own, and leave out the face's states in the gap, which either side may hold.", "The cut leaves half of one plane on each side, and a face that ends in a whole plane can have very different values.", "The cut breaks 18.9 Ba–O (2.70 to 2.95 Å), 5.4 Ni–O (1.88 Å) and 2.7 Ni–Ni (2.37 Å) bonds per nm², for the two new faces together.", "The slab's two sides differ, so its energy and stress are their means, and any pair of numbers is in the order of the terminations.", "With a U, the d or f electrons at a face may have several states, and no other was sought.", "The slab is bare and stoichiometric. A learned potential (PET-OMat) chose its cut and starting positions, from which r²SCAN+U relaxed it, with its middle held. A reconstruction may have been missed.", "The remaining notes are on the crystal's structure and ground state.", "In a compound of low-spin Fe, Co or Ni without moments, the gap in r²SCAN+U can be too wide as well as too narrow."], "caution": "Some of these results are doubtful; see the notes after them.", "structure": {"cell": {"a": 5.73, "b": 9.231, "c": 4.749}, "sites": [["Ba", "4c", 0, 0.3456, 0.25], ["Ni", "4a", 0, 0, 0], ["O", "8g", 0.2196, 0.0804, 0.25]], "relaxed_in": "r²SCAN+U (U = 2.4 eV on Ni)", "starting_structure": "a calculated one from the Materials Project", "slab": {"atoms": 96, "thickness_A": 20.4, "surface_cell": {"a": 7.22, "b": 10.86, "gamma": 109.5}}}, "values": {"mean_surface_energy_J_per_m2": 1.13, "ionisation_energy_eV": [3.29, 3.52], "electron_affinity_eV": [1.58, 1.81], "ionisation_energy_hse06_eV": [3.82, 4.11], "electron_affinity_hse06_eV": [1.15, 1.43], "empty_surface_states_below_conduction_bottom_eV": 0.68, "mean_tensile_surface_stress_averaged_over_directions_N_per_m": 0.7, "outer_atoms_move_out_from_slab_middle_A": [{"Ba": -0.24}, {"Ba": -0.25}]}, "ground_state": {"method": "r²SCAN+U", "program": "dft", "energy_above_hull_meV_per_atom": 22, "magnetic_order": "none"}, "notes_on_the_results": {"notes": ["Relaxing moves O atoms by up to 2.0 Å, so the values are of a face that has rearranged, and may no longer end as it was cut.", "The band edges in HSE06 rest on its gap for the crystal, of 2.68 eV. If this gap lies between the filled and the empty d levels of Ni, HSE06 may overstate it, since in pyrite it sets such levels over 1 eV farther apart than GW does (Zhang and Jiang, 2021, Front. Chem. 9, 747972)."]}, "run_times": {"this_property": ["The learned potential PET-OMat, first guess at the structure, which DFT may not use (8 atoms): 8 s on 4 vCPUs (Intel Xeon).", "The learned potential PET-OMat, screening and relaxations of candidate slabs, 3 runs (at most 128 atoms): from 36 s (1 face) to 3.9 min (12 faces) on 16 vCPUs (AMD EPYC), summing to 5.8 min.", "r²SCAN+U relaxation in a fixed cell, 6 runs (cell with vacuum): from 30 s (24 atoms, 12 k-points, 5 steps) to 19 min (96 atoms, 6 k-points, 6 steps) on 16 vCPUs, summing to 43 min.", "r²SCAN+U single point, 7 runs: from 5 s (8 atoms, 100 k-points) to 32 s (24 atoms, 9 k-points, cell with vacuum) on 4 vCPUs, summing to 2.5 min.", "r²SCAN+U single point, 6 runs (cell with vacuum): from 27 s (40 atoms, 20 k-points) to 7.6 min (96 atoms, 6 k-points) on 16 vCPUs, summing to 17 min.", "r²SCAN+U single point with band energies, 2 runs (40 atoms, 20 k-points, bands at 28 k-points, cell with vacuum): 42 to 82 s each on 16 vCPUs.", "r²SCAN+U single point with band energies, 2 runs (8 atoms, bands at 1 k-point): 5 s (105 k-points) and 5 s (64 k-points) on 4 vCPUs (AMD EPYC).", "r²SCAN+U single point with band energies (96 atoms, 6 k-points, bands at 17 k-points, cell with vacuum): 9.8 min on 32 vCPUs (Intel Xeon).", "HSE06 single point with band energies (8 atoms, 105 k-points, bands at 4 k-points): 47 s on 16 vCPUs (Intel Xeon).", "HSE06 single point, 3 runs (cell with vacuum): from 2.3 min (24 atoms, 9 k-points) to 72 min (64 atoms, 4 k-points) on 16 vCPUs, summing to 79 min.", "Together these used 45 vCPU-hours.", "These runs were for 3 cuts of its faces together."]}}